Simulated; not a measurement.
{"material": "Hf0.5Zr0.5O2 with Y on 6.25% of the cation sites and compensating vacancies on 1.56% of the O sites, as a (001) film at -2% biaxial strain", "series": ["Hf0.5Zr0.5O2 with 2 X on cation sites and 1 anion vacancy, in a cell of 32 formula units, as a (001) film at -2% strain: the element X changes", "Hf0.5Zr0.5O2 with 2 Y on cation sites and 1 anion vacancy, in a cell of 32 formula units, as a (001) film: the strain changes", "Fluorite oxides with 2 Y on cation sites and 1 anion vacancy, in a cell of 32 formula units, as a (001) film at -2% strain: the host changes", "Hf0.5Zr0.5O2 with 2n Y on cation sites and n anion vacancies, in a cell of 32 formula units, as a (001) film at -2% strain: the number n changes"], "method": "Plane-wave PAW DFT in our DFT code, with static nuclei, in a neutral periodic cell of 32 formula units, Hf15Zr15Y2O63. Structures were searched with the learned potential PET-MAD, which also proposed the steps, and relaxed on r²SCAN+rVV10's forces at the k-point (¼, ¼, ¼). Values in r²SCAN, PBEsol and LDA are each relaxed again in that functional, on its own lattice, and HSE06's are single points on the r²SCAN+rVV10 structures. Energies, gaps and charges are taken on four k-points that include Γ, after a search for lower electronic states, which also tries spin in the main method, and in the others if the gap is narrow. A gap is between the last filled and the first empty level there, a defect's included. The smooth cutoff is centred at 570 eV, or 510 eV in HSE06. The film is a bulk cell with no surfaces, whose plane is held at this strain from the same composition's stress-free polar phase (positive is tensile). It can stretch and shear out of that plane. The polar phase's long axis is a, its polar and spacer layers alternate along b, and its polar axis is c. Space groups are those of the pure oxides. The starting state was tested for a plateau by relaxing its atoms further, towards 0.001 eV/Å, and then its cell if they moved, and any fall of over 0.5 meV per formula unit was kept. The reversed states and any minimum on a route weren't tested so. The cations are in one fixed quasi-random arrangement. Coordinations are Hoppe's effective ones, with their weighted bond lengths. The dopants' and vacancies' sites aren't searched again in the reversed state, so it can differ in energy. Uniform reversal is a climbing elastic band on which the rows of anions along c are held in step, as is the ions' net shift along a and b. The atoms are otherwise free. A barrier is its top over the starting state. That top wasn't tested for a second unstable direction, so a lower way may lie beside it. The polarisation is half the charge that a reversal moves along c, by Berry phases. Those phases, and the images' and the reversed state's energies, are at (¼, ¼, ¼). The steepest slope is the field along c at which the band's own path would run downhill throughout. Nothing is relaxed in a field, so it only estimates the intrinsic coercive field. Real films switch by nuclei and moving walls, at lower fields. The free path holds no atoms, and its barrier depends on the cell's size. It was searched with PET-MAD, on which its way between the saddles rests. The other methods have only the saddle that is highest in the main one.", "known_errors": ["The checks against measurements give mean differences, for r²SCAN+rVV10 unless another method is named. Our marks were set beforehand. A value's is in brackets, and changes between compositions or stresses have to be within 50% of their size, with 80% going the right way.", "The polarisation by the tetragonal route, against spontaneous ones inferred from Y-doped HfO2 films: 12% off on 3 values (mark 20%). This met our marks.", "That polarisation, against √3 times the remanent one of (111) HfO2 films with Ce, Y or Zr: 2.1 times as large on 5 values (mark 20%); the changes are 46% off; 2 of 2 go the right way. This missed our marks. A remanent value counts only the part of a film that is polar and switches.", "The steepest slope of a uniform reversal's energy against its polarisation, on the route where it's least, against the coercive fields along c of (111) HfO2 films with Ce, Y or Zr: 7.7 times as large on 5 values (mark 50%). This missed our marks. Films switch by nuclei and moving walls.", "Barriers have no measured values. Other dopants weren't checked, nor the effects of vacancies or strain.", "VASP's r²SCAN+rVV10 differs by 4% on 22 barriers (of 74 meV per formula unit on average).", "In undoped crystals, on 24 barriers (of 106 meV per formula unit on average), the differences from the RPA are 5% for r²SCAN+rVV10, 7% for r²SCAN, 5% for PBEsol, 9% for LDA and 12% for HSE06.", "The free path is searched twice, the second time harder, and the lower sound one is kept. ", "Our DFT code warns that the Berry phases' mesh is coarse, but 2×2×4 k-points changed 15 polarisations by 0.3% at most.", "Another quasi-random arrangement of the dopants changed 48 uniform barriers by 11% on average, and 37 meV per formula unit at most."], "doubts": ["Some of these results are doubtful; see the notes after them."], "starting_state": {"r²SCAN+rVV10": {"a_b_c_A": [5.157, 4.954, 5.161], "angles_deg": [89.6, 90.0, 90.0], "volume_per_cation_site_A3": 32.96, "by_element": {"Y": {"coordination": 6.4, "bond_A": 2.24, "bader_charge_e": 2.23}, "Hf": {"coordination": 6.7, "bond_A": 2.116, "bader_charge_e": 2.72}, "Zr": {"coordination": 6.7, "bond_A": 2.127, "bader_charge_e": 2.68}, "O": {"coordination": 3.4, "bond_A": 2.124, "bader_charge_e": -1.36}}, "mean_anion_shifts_from_fluorite_A": {"tetragonal_along_a": 0.331, "polar_along_c": 0.284, "antipolar_along_c": 0.281}, "mean_stress_in_the_plane_GPa": -9.7}, "gap_eV": {"r²SCAN+rVV10": 3.8, "HSE06": 4.91}}, "uniform_reversal": {"by the tetragonal structure": {"motion": "The threefold oxygens go back through their fluorite sites, and the same layers end polar.", "barrier_meV_per_formula_unit": {"r²SCAN+rVV10": 44.9, "r²SCAN": 45.4, "PBEsol": 41.2, "LDA": 35.5, "HSE06": 41.6}, "polarisation_uC_per_cm2": {"r²SCAN+rVV10": 54.1, "r²SCAN": 52.8, "PBEsol": 54.5, "LDA": 55.3}, "steepest_slope_as_a_field_there_and_back_MV_per_cm": {"r²SCAN+rVV10": [10.5, 7.5], "r²SCAN": [10.6, 7.5], "PBEsol": [9.8, 7.1], "LDA": [8.6, 7.8]}, "reversed_state's_energy_meV_per_formula_unit": {"r²SCAN+rVV10": 18.5, "r²SCAN": 18.3, "PBEsol": 16.8, "LDA": 16.6}, "r²SCAN+rVV10": {"tetragonal_minimum": "yes", "anions'_mean_travel_against_the_cations_A": 0.555, "effective_charge_of_an_anion_over_that_travel_e": -2.03, "images": {"charge_switched_uC_per_cm2": [0.0, 6.7, 13.8, 21.2, 28.5, 40.5, 52.3, 64.3, 74.1, 81.8, 92.8, 101.2, 108.1], "energy_meV_per_formula_unit": [0.0, 6.8, 21.6, 34.4, 38.6, 29.8, 21.2, 29.6, 40.7, 44.6, 37.1, 24.4, 18.5], "largest_force_left_eV_per_A": 0.03}}, "top": {"r²SCAN+rVV10": {"a_b_c_A": [5.157, 4.954, 5.155], "angles_deg": [91.1, 90.1, 90.0], "volume_per_cation_site_A3": 32.92, "by_element": {"Y": {"coordination": 6.9, "bond_A": 2.254, "bader_charge_e": 2.24}, "Hf": {"coordination": 6.5, "bond_A": 2.113, "bader_charge_e": 2.73}, "Zr": {"coordination": 6.6, "bond_A": 2.131, "bader_charge_e": 2.69}, "O": {"coordination": 3.4, "bond_A": 2.128, "bader_charge_e": -1.36}}, "mean_anion_shifts_from_fluorite_A": {"tetragonal_along_a": 0.264, "polar_along_c": -0.129, "antipolar_along_c": -0.107}, "mean_stress_in_the_plane_GPa": -9.8}, "gap_eV": {"r²SCAN+rVV10": 4.15, "HSE06": 5.28}}}, "with the layers changing roles": {"motion": "The spacer layers turn polar as the polar ones turn into spacers. Halfway is the Pbcn structure, or the tetragonal one where the antipolar shift vanishes.", "barrier_meV_per_formula_unit": {"r²SCAN+rVV10": 52.8, "r²SCAN": 52.8, "PBEsol": 48.4, "LDA": 43.4, "HSE06": 48.3}, "polarisation_uC_per_cm2": {"r²SCAN+rVV10": 54.5, "r²SCAN": 52.9, "PBEsol": 54.4, "LDA": 55.5}, "steepest_slope_as_a_field_there_and_back_MV_per_cm": {"r²SCAN+rVV10": [10.7, 8.3], "r²SCAN": [10.6, 8.1], "PBEsol": [10.1, 7.5], "LDA": [8.9, 6.8]}, "reversed_state's_energy_meV_per_formula_unit": {"r²SCAN+rVV10": 23.6, "r²SCAN": 23.1, "PBEsol": 23.1, "LDA": 24.3}, "antipolar_shift_near_halfway_A": {"r²SCAN+rVV10": 0.01, "r²SCAN": 0.01, "PBEsol": 0.01, "LDA": 0.01}, "r²SCAN+rVV10": {"anions'_mean_travel_against_the_cations_A": 0.559, "effective_charge_of_an_anion_over_that_travel_e": -2.04, "images": {"charge_switched_uC_per_cm2": [0.0, 8.5, 15.5, 22.0, 29.1, 37.6, 46.3, 55.1, 64.2, 73.5, 81.3, 97.0, 108.9], "energy_meV_per_formula_unit": [0.0, 10.1, 25.6, 36.7, 41.5, 37.8, 30.4, 27.8, 36.2, 48.3, 52.7, 38.4, 23.6], "largest_force_left_eV_per_A": 0.03}}, "top": {"r²SCAN+rVV10": {"a_b_c_A": [5.157, 4.954, 5.154], "angles_deg": [90.1, 90.7, 90.0], "volume_per_cation_site_A3": 32.92, "by_element": {"Y": {"coordination": 6.9, "bond_A": 2.254, "bader_charge_e": 2.24}, "Hf": {"coordination": 6.5, "bond_A": 2.113, "bader_charge_e": 2.73}, "Zr": {"coordination": 6.6, "bond_A": 2.129, "bader_charge_e": 2.69}, "O": {"coordination": 3.3, "bond_A": 2.127, "bader_charge_e": -1.36}}, "mean_anion_shifts_from_fluorite_A": {"tetragonal_along_a": 0.266, "polar_along_c": -0.124, "antipolar_along_c": 0.118}, "mean_stress_in_the_plane_GPa": -10.1}, "gap_eV": {"r²SCAN+rVV10": 4.06, "HSE06": 5.17}}}, "across the cation planes": {"motion": "The threefold oxygens go on through a plane of cations, by the Pbcm structure. That moves charge the opposite way to the other two routes.", "barrier_meV_per_formula_unit": {"r²SCAN+rVV10": 141.6, "r²SCAN": 146.6, "PBEsol": 143.5, "HSE06": 165.9}, "polarisation_uC_per_cm2": {"r²SCAN+rVV10": 65.8, "r²SCAN": 66.6, "PBEsol": 66.0, "LDA": 67.0}, "steepest_slope_as_a_field_there_and_back_MV_per_cm": {"r²SCAN+rVV10": [17.3, 15.8], "r²SCAN": [18.3, 17.7], "PBEsol": [17.8, 16.7]}, "reversed_state's_energy_meV_per_formula_unit": {"r²SCAN+rVV10": 2.7, "r²SCAN": 2.9, "PBEsol": 2.6, "LDA": 2.4}, "no_field": "In LDA the band takes another way, or is too irregular for one.", "r²SCAN+rVV10": {"anions'_mean_travel_against_the_cations_A": 0.7, "effective_charge_of_an_anion_over_that_travel_e": -1.97, "images": {"charge_switched_uC_per_cm2": [0.0, 7.3, 17.3, 31.1, 47.7, 65.5, 84.2, 100.6, 114.1, 124.2, 131.6], "energy_meV_per_formula_unit": [0.0, 8.0, 40.9, 85.0, 125.2, 141.5, 123.9, 81.3, 37.6, 10.4, 2.7], "largest_force_left_eV_per_A": 0.04}}, "top": {"r²SCAN+rVV10": {"a_b_c_A": [5.157, 4.954, 5.111], "angles_deg": [90.3, 89.9, 90.0], "volume_per_cation_site_A3": 32.64, "by_element": {"Y": {"coordination": 5.9, "bond_A": 2.247, "bader_charge_e": 2.23}, "Hf": {"coordination": 6.1, "bond_A": 2.092, "bader_charge_e": 2.71}, "Zr": {"coordination": 6.0, "bond_A": 2.107, "bader_charge_e": 2.67}, "O": {"coordination": 3.0, "bond_A": 2.093, "bader_charge_e": -1.35}}, "mean_anion_shifts_from_fluorite_A": {"tetragonal_along_a": 0.356, "polar_along_c": 0.627, "antipolar_along_c": 0.627}, "mean_stress_in_the_plane_GPa": -7.9}, "gap_eV": {"r²SCAN+rVV10": 3.8, "HSE06": 4.89}}}}, "easiest_uniform_route": {"r²SCAN+rVV10": "by the tetragonal structure", "r²SCAN": "by the tetragonal structure", "PBEsol": "by the tetragonal structure", "HSE06": "by the tetragonal structure"}, "lowest_free_path_found": {"search": "PET-MAD relaxed 14 paths, towards 3 reversed states. The one that was kept, by its r²SCAN+rVV10 top, began as the route across the cation planes, taken by single rows of oxygen. It has 9 high summits in PET-MAD, of which r²SCAN+rVV10 refined 1.", "barrier_meV_per_formula_unit": {"r²SCAN+rVV10": 29.5, "r²SCAN": 28.8, "PBEsol": 27.6, "LDA": 31.2, "HSE06": 31.4}, "PET-MAD": {"deepest_well_on_the_way_under_both_polar_states_meV_per_formula_unit": 31}, "r²SCAN+rVV10": {"barrier_eV_per_cell": 0.94, "barrier_over_the_lowest_uniform_one": 0.66, "rows_of_oxygen_at_the_top": {"under a fifth of the way": 0, "on their way": 3, "over four fifths of the way": 5}}, "top": {"r²SCAN+rVV10": {"a_b_c_A": [5.157, 4.954, 5.187], "angles_deg": [92.5, 90.2, 90.0], "volume_per_cation_site_A3": 33.09, "by_element": {"Y": {"coordination": 6.4, "bond_A": 2.239, "bader_charge_e": 2.23}, "Hf": {"coordination": 6.5, "bond_A": 2.108, "bader_charge_e": 2.71}, "Zr": {"coordination": 6.6, "bond_A": 2.127, "bader_charge_e": 2.68}, "O": {"coordination": 3.3, "bond_A": 2.119, "bader_charge_e": -1.35}}, "mean_anion_shifts_from_fluorite_A": {"tetragonal_along_a": 0.297, "polar_along_c": 0.869, "antipolar_along_c": 0.864}, "mean_stress_in_the_plane_GPa": -8.8}, "gap_eV": {"r²SCAN+rVV10": 4.02, "HSE06": 5.14}}}, "changes": {"from": "Hf0.5Zr0.5O2 with Y on 6.25% of the cation sites and compensating vacancies on 1.56% of the O sites, as a (001) film at 0% biaxial strain", "the barrier to uniform reversal by the tetragonal structure, in meV per formula unit": {"r²SCAN+rVV10": -2.6, "PBEsol": -4.2, "LDA": -5.1, "HSE06": -4.2, "methods_agree_on_the_sign": "yes among these, but there is no value in r²SCAN", "note": "The other case's record lists a doubt on this."}, "the barrier to uniform reversal with the layers changing roles, in meV per formula unit": {"r²SCAN+rVV10": 2.7, "PBEsol": 1.1, "LDA": -2.3, "HSE06": 1.7, "methods_agree_on_the_sign": "no among these, but there is no value in r²SCAN", "note": "The other case's record lists a doubt on this."}, "the barrier to uniform reversal across the cation planes, in meV per formula unit": {"r²SCAN+rVV10": -8.1, "r²SCAN": -14.7, "PBEsol": -8.3, "HSE06": -13.4, "methods_agree_on_the_sign": "yes among these, but there is no value in LDA"}, "the barrier on the lowest free path found, in meV per formula unit": {"r²SCAN+rVV10": -4.6, "r²SCAN": -4.7, "PBEsol": -3.5, "LDA": -2.8, "HSE06": -3.8, "methods_agree_on_the_sign": "yes", "note": "The other case's record lists a doubt on this."}, "the polarisation that reverses by the tetragonal structure, in μC/cm²": {"r²SCAN+rVV10": 5.5, "r²SCAN": 5.9, "PBEsol": 5.2, "LDA": 4.2, "methods_agree_on_the_sign": "yes"}, "the polarisation that reverses across the cation planes, in μC/cm²": {"r²SCAN+rVV10": -0.9, "r²SCAN": -1.3, "PBEsol": -0.5, "LDA": 0.4, "methods_agree_on_the_sign": "no"}}, "r²SCAN+rVV10_structure_at_the_top_by_the_tetragonal_structure": {"cell_A": [[10.314, 0.0, 0.0], [0.0, 9.908, 0.0], [-0.022, -0.191, 10.308]], "fractional_positions": {"Y": "0.9916 0.0054 0.0250; 0.2520 0.5067 0.2790", "Hf": "0.9880 0.0090 0.5302; 0.0045 0.2523 0.7775; 0.9912 0.5037 0.5254; 0.0143 0.7510 0.2759; 0.2377 0.2438 0.5305; 0.2372 0.7412 0.5286; 0.5139 0.2406 0.2846; 0.5020 0.2507 0.7791; 0.5121 0.5110 0.0137; 0.4912 0.5065 0.5250; 0.5111 0.7404 0.2768; 0.7550 0.0111 0.7786; 0.7349 0.2464 0.0342; 0.7377 0.2444 0.5332; 0.7404 0.7547 0.0270", "Zr": "0.0157 0.2459 0.2780; 0.9947 0.5093 0.0288; 0.0056 0.7477 0.7776; 0.2552 0.0020 0.2739; 0.2530 0.0006 0.7719; 0.2380 0.2385 0.0125; 0.2540 0.5056 0.7773; 0.2434 0.7508 0.0237; 0.4945 0.0028 0.0233; 0.4876 0.0055 0.5262; 0.5047 0.7517 0.7707; 0.7642 0.0076 0.2819; 0.7619 0.5049 0.2776; 0.7590 0.5088 0.7760; 0.7418 0.7470 0.5251", "O": "0.1442 0.1241 0.1489; 0.1080 0.1085 0.3973; 0.1371 0.1129 0.6456; 0.1125 0.1252 0.8918; 0.1139 0.3714 0.1329; 0.1579 0.3557 0.3926; 0.0851 0.3595 0.6310; 0.1551 0.3661 0.8791; 0.1409 0.6254 0.1398; 0.1054 0.6190 0.4019; 0.1401 0.6111 0.6478; 0.1088 0.6188 0.8952; 0.1014 0.8678 0.1430; 0.1737 0.8553 0.3793; 0.0846 0.8590 0.6267; 0.1536 0.8653 0.8823; 0.3892 0.1606 0.1451; 0.3589 0.1378 0.4034; 0.3879 0.1339 0.6544; 0.3577 0.1236 0.8965; 0.4175 0.3915 0.3716; 0.3410 0.3858 0.6337; 0.3980 0.3744 0.9095; 0.3982 0.6146 0.1466; 0.3676 0.6462 0.4081; 0.3887 0.6314 0.6522; 0.3629 0.6275 0.8999; 0.3411 0.8994 0.1195; 0.4227 0.9009 0.3621; 0.3380 0.8877 0.6231; 0.4021 0.8834 0.8764; 0.6381 0.1103 0.1512; 0.6130 0.1098 0.4044; 0.6352 0.1186 0.6538; 0.6038 0.1296 0.9012; 0.5766 0.3614 0.1338; 0.6703 0.3522 0.3783; 0.5860 0.3625 0.6345; 0.6531 0.3773 0.8906; 0.6506 0.6141 0.1414; 0.6094 0.6063 0.3934; 0.6401 0.6151 0.6426; 0.6119 0.6287 0.8908; 0.5802 0.8512 0.1238; 0.6679 0.8503 0.3699; 0.5859 0.8616 0.6273; 0.6515 0.8788 0.8887; 0.8823 0.1464 0.1572; 0.8622 0.1403 0.4073; 0.8873 0.1408 0.6525; 0.8512 0.1477 0.8978; 0.8406 0.3958 0.1193; 0.9177 0.3976 0.3688; 0.8361 0.3955 0.6222; 0.9112 0.4006 0.8711; 0.8960 0.6380 0.1542; 0.8596 0.6361 0.4031; 0.8902 0.6381 0.6507; 0.8584 0.6400 0.9042; 0.8365 0.8902 0.1315; 0.9189 0.8959 0.3753; 0.8297 0.9029 0.6172; 0.8992 0.8925 0.8623"}}, "notes_on_the_results": {"doubts": ["In LDA the band across the cation planes settled on another way than in r²SCAN+rVV10, so its top (131.4 meV per formula unit) isn't counted as this route's barrier.", "In PET-MAD the free path passes through a structure 31 meV per formula unit below both polar states. The barrier that is given counts from the start, and the climb out of that structure is larger."]}, "run_times": ["tighter r²SCAN+rVV10 relaxations of the phases in our DFT code, 6 runs (95 atoms): 61 to 252 s each on 8 vCPUs (AMD EPYC 9755, Intel Xeon).", "one route's r²SCAN+rVV10 relaxations and elastic bands in our DFT code, with starts and steps from PET-MAD, 3 runs (95 atoms): 1,413 to 2,251 s each on 8 vCPUs (Intel Xeon).", "a search for paths with PET-MAD, and its r²SCAN+rVV10 saddles in our DFT code, 2 runs (95 atoms): 1,397 to 1,886 s each on 16 vCPUs (AMD EPYC, Intel Xeon).", "r²SCAN+rVV10 single points in our DFT code, with a search for lower electronic states and Bader charges (95 atoms): 1,649 s on 8 vCPUs (AMD EPYC).", "the phases, bands and saddle relaxed again in r²SCAN, in our DFT code, with steps from PET-MAD (95 atoms): 3,203 s on 8 vCPUs (Intel Xeon).", "tighter r²SCAN relaxations of the phases in our DFT code (95 atoms): 246 s on 8 vCPUs (AMD EPYC).", "r²SCAN single points in our DFT code, with a search for lower electronic states (95 atoms): 718 s on 8 vCPUs (AMD EPYC).", "the phases, bands and saddle relaxed again in PBEsol, in our DFT code, with steps from PET-MAD (95 atoms): 1,783 s on 8 vCPUs (Intel Xeon).", "tighter PBEsol relaxations of the phases in our DFT code (95 atoms): 699 s on 8 vCPUs (Intel Xeon).", "PBEsol single points in our DFT code, with a search for lower electronic states (95 atoms): 243 s on 8 vCPUs (Intel Xeon).", "the phases, bands and saddle relaxed again in LDA, in our DFT code, with steps from PET-MAD (95 atoms): 6,462 s on 8 vCPUs (Intel Xeon).", "tighter LDA relaxations of the phases in our DFT code (95 atoms): 456 s on 8 vCPUs (Intel Xeon).", "LDA single points in our DFT code, with a search for lower electronic states (95 atoms): 414 s on 8 vCPUs (Intel Xeon).", "HSE06 single points in our DFT code, with a search for lower electronic states (95 atoms): 6,545 s on 16 vCPUs (Intel Xeon Platinum 8488C).", "r²SCAN+rVV10 single points in our DFT code, with a search for lower electronic states and Berry phases (95 atoms): 1,513 s on 8 vCPUs (AMD EPYC).", "r²SCAN single points in our DFT code, with a search for lower electronic states and Berry phases (95 atoms): 3,009 s on 8 vCPUs (Intel Xeon).", "PBEsol single points in our DFT code, with a search for lower electronic states and Berry phases (95 atoms): 960 s on 8 vCPUs (Intel Xeon).", "LDA single points in our DFT code, with a search for lower electronic states and Berry phases (95 atoms): 518 s on 8 vCPUs (AMD EPYC)."]}